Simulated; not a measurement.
{"fragment": "Al", "formula": "Al", "face": "Mo(110)", "about": "Part of a network of reactions for the thermal atomic layer deposition of Mo on itself. The slab was cut from the crystal at rev-vdW-DF2's lattice (a = 3.149 Å), and is 6.7 Å thick, with its lowest 50% of atoms held. In rev-vdW-DF2's tests of this slab with Cl, CO and an adatom, a finer k-mesh than the energies' moved an energy of adsorption by up to 0.03 eV (1.5%), a wider cell (where the site was the same) by 0.02 eV (0.8%), and more held layers by 0.02 eV (0.9%), where the percentages are of those energies' mean size. ", "method": "Plane-wave PAW DFT. rev-vdW-DF2 made the structures and vibrations, from starts that learned potentials proposed, and r²SCAN+rVV10, optB88-vdW and RPBE are single points on those structures. optB88-vdW is close kin to rev-vdW-DF2, so their agreement shows little, and RPBE has no dispersion, so it binds large fragments too weakly. A star marks what is adsorbed. Each fragment is alone in its cell on a clean face, where a film that grows is crowded and rough. Energies are electronic, with no zero-point energy unless they say so. The slab is Mo64, with its lowest 32 atoms held, in a cell of 1.12 nm² by 22.5 Å, with a dipole correction. Its k-mesh is 2×2 shifted for structures and 3×3 for energies, which are extrapolated from a Gaussian smearing of 0.2 eV. Each energy had a search for lower electronic states. rev-vdW-DF2's also tested for a magnet, and the other methods have spin only where it found one. Free molecules and solids were relaxed in rev-vdW-DF2 too, in cells and meshes of their own, and each method has one cutoff for them and the slab. Atoms count as bonded within 1.22 times the sum of their covalent radii plus 0.1 Å, and hollows of different stacking aren't told apart. Wavenumbers are with the slab held still, so by the reduced mass the stretch of a bond to one of its atoms is too low, by up to about half where that atom is much the lighter.", "search": "The learned potential PET-MAD relaxed 32 starts, which were made by docking it at random sites. Another learned potential relaxed 48 more starts. DFT relaxed 2 of the proposed structures.", "known_errors": ["Against 9 binding energies of H, O and small molecules on Ru, Rh and Ir, derived from measurements, the mean absolute error was 0.33 eV (29% of the mean size) in rev-vdW-DF2, 0.49 (43%) in r²SCAN+rVV10, 0.33 (29%) in optB88-vdW and 0.29 (25%) in RPBE. In rev-vdW-DF2, all of them were too strong. RPBE's error is mostly that of NH₃ and two alkanes, which it binds too weakly or not at all. In rev-vdW-DF2, 7 differences between them of over 0.2 eV (0.61 on average) were 25% off, and 100% had the right sign. So rev-vdW-DF2 missed our pass mark (0.2 eV and 25%, with differences under 50% off and 85% right in sign). Trends between faces are barely tested. No measured case had a halogen, a precursor or a large ligand, or was on Mo or a compound.", "A random 75 early fragments were searched again, about three times as hard and from another seed. In rev-vdW-DF2 that found a state over 0.1 eV lower (3% of a mean formation energy) in 6 of them, by at most 0.8 eV. The larger ones among them had had about 50 to 65 starts on PET-MAD, where later ones have 112."], "formation_energy_eV": {"reaction": "Al(solid) → Al*", "rev-vdW-DF2": -0.53, "r²SCAN+rVV10": -0.48, "optB88-vdW": -0.6, "RPBE": -0.36, "range": "0.24 eV, 49% of their mean size (0.12 eV without RPBE)", "signs": "agree"}, "in_rev-vdW-DF2": {"bonded": "Al to 4 Mo", "bonds_to_the_slab_Å": {"Al1–Mo(s)": [2.56, 2.56, 2.92, 2.92]}, "bader_charge_e": 0.47, "work_function_eV": {"clean": 4.84, "with_it": 4.67}, "d_band_centre_of_the_bonded_atoms_when_clean_eV": -0.21, "largest_move_of_a_slab_atom_Å": 0.07, "wavenumbers_cm-1": "114 200 281", "structure_Å": "Al1 0.00 0.00 1.96; Mo(s) -0.95 -1.34 -0.01; Mo(s) -1.81 1.28 0.06; Mo(s) 1.81 -1.28 0.06; Mo(s) 0.95 1.34 -0.01"}, "run_times": ["a search for a fragment's poses with the learned potential PET-MAD (65 atoms): 34 s on 16 vCPUs (AMD EPYC).", "relaxations with a learned potential, and not DFT (65 atoms): 3 s on one shared H100.", "rev-vdW-DF2 relaxation of a slab, 3 runs (64 to 65 atoms): 29 to 270 s each on 16 vCPUs (AMD EPYC, Intel Xeon).", "rev-vdW-DF2 single point on a slab, with a search for lower electronic states, 3 runs (64 to 65 atoms): 19 to 242 s each on 16 vCPUs (AMD EPYC).", "r²SCAN+rVV10 single point on a slab, with a search for lower electronic states, 2 runs (64 to 65 atoms): 107 to 123 s each on 16 vCPUs (AMD EPYC).", "optB88-vdW single point on a slab, with a search for lower electronic states, 2 runs (64 to 65 atoms): 37 to 56 s each on 16 vCPUs (AMD EPYC).", "RPBE single point on a slab, with a search for lower electronic states, 2 runs (64 to 65 atoms): 32 to 110 s each on 16 vCPUs (AMD EPYC, Intel Xeon).", "rev-vdW-DF2 force constants of an adsorbate by finite differences in the DFT code (65 atoms): 58 s on 16 vCPUs (AMD EPYC)."]}